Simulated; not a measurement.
{"formula": "Li3PuS4", "space_group": "P2/c", "property": "magnetic ground state among collinear orders", "method": {"name": "r²SCAN", "program": "dft", "known_error": "On compounds of Ce, Yb and the actinides in our tests, it told rightly whether a magnet has a net moment or is an antiferromagnet in 29 of 41, and gave moments to 30 of 43 that have no magnetic order."}, "notes": ["The moments are spins alone, and a site's is that within a sphere whose radius is about 0.4 of its atom's shortest bond.", "A label such as S1 counts that element's sites, in the structure's order.", "The values with spin–orbit coupling rest on a further run, with no atom moved and the spins started along c. All the others leave it out. A small change in an actinide's spin doesn't show that the coupling matters little.", "A partly filled 5f shell has several states in r²SCAN, and a calculation can end in one that is up to 0.1 eV per atom above the lowest, with another gap and another ranking of the magnetic orders.", "The moments on plutonium are the spins alone, without the orbital moment, which opposes the spin and is usually as large or larger. The real moments on plutonium, and their order, may be quite different, or they may vanish.", "r²SCAN puts the filled 5f levels of plutonium too high and the empty ones too low, so the real gap may be much wider than r²SCAN's."], "caution": "Some of these results are doubtful; see the notes after them.", "structure": {"cell": {"a": 6.478, "b": 7.5, "c": 6.642, "beta": 110.69}, "sites": [["Li", "2e", 0, 0.1099, 0.25], ["Li", "2e", 0, 0.6424, 0.25], ["Li", "2f", 0.5, 0.8836, 0.25], ["Pu", "2f", 0.5, 0.3616, 0.25], ["S", "4g", 0.2468, 0.1266, 0.0152], ["S", "4g", 0.2591, 0.3859, 0.4991]], "relaxed_in": "r²SCAN", "starting_structure": "a calculated one from the Alexandria database"}, "values": {"magnetic_order": "antiferromagnetic", "kind_of_order_is_decided_in_this_method": true, "net_moment_μB_per_formula_unit": 0.0, "site_moments_μB": {"Pu": [3.49, -3.49, 3.45, -3.45], "S1": [0.13, -0.13], "S2": [0.14, -0.14, 0.03, -0.03]}, "with_spin_orbit": {"sizes_of_spin_moments_μB": {"Pu": 3.2}}, "without_it_on_the_same_k_points": {"sizes_of_spin_moments_μB": {"Pu": 3.47}}}, "ground_state": {"method": "r²SCAN", "program": "dft", "energy_above_hull_meV_per_atom": 88}, "notes_on_the_results": {"notes": ["By their coarse meshes of k-points, the list's energies can be several meV off.", "Spins are opposed in 1/4 of the Pu–Pu pairs at 3.92 Å.", "This is the lowest state found from 11 collinear starts. The list's distances and energies, per Pu, are from rougher runs with fewer k-points, on the structure relaxed from parallel spins. With the two compared states relaxed and with the full k-points, this state lies 14.3 meV per Pu below parallel spins. The list leaves out further states, from +16.2 up. In the list, the state at 0 is a metal.", "In its magnetic order, a distortion shifts atoms by up to 0.01 Å, which is averaged out in the structure that is given.", "The ground state's band edges weren't searched for again with spin–orbit coupling, so its gap with that may be too wide."]}}